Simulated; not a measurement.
{"formula": "Y5Si3", "space_group": "I4/mcm", "property": "orbital make-up of the electronic states", "method": {"name": "r²SCAN, with Löwdin's projections of the states", "program": "our DFT code", "known_error": "In our tests on 61 crystals, our DFT code and VASP agreed within 0.05 eV on a centre and 1 point on a share nine times in ten, but another choice of orbitals often changes a share by 10 to 60% of itself, and typically moves a centre by 0.1 eV, or by 0.3 for an early metal's d and 0.7 for a metal's p."}, "notes": ["Our DFT code projects the states on free atoms' orbitals, made orthogonal by Löwdin's method, and our own script averages over energy, so counts and shares are approximate.", "A shell's centre is the mean energy of the middle 80% of its filled states, over all its element's atoms, and its marks are the means around their 10% and 90% points. Its count includes its share of the bonds, so a formally empty shell has one too.", "Energies are from the Fermi level, and states are counted down to −17 eV. A shell may have gaps between its marks, so its centre is a mean and needn't be a level. Weight in a distant band can pull a mark far out, and the centre too.", "Densities of states are of both spins, and are converged to about 5%, except beside narrow peaks and in dips. Those at the Fermi level are averaged over about 0.1 eV, so beside a steep edge they take in its tail.", "The rest of the states lies in shells that aren't named, such as most elements' outer s, or in no orbital, as between the atoms. Most metals' empty p shells aren't projected on, so their neighbours' counts and shares take in part of that weight.", "The d shell of Y is wide enough to take in part of the neighbours' states, so its weight in the filled states and at the Fermi level can be too high."], "caution": "The crystal's structure or ground state is in some doubt; see the notes after the results.", "structure": {"cell": {"a": 7.552, "c": 13.634}, "sites": [["Y", "4c", 0, 0, 0], ["Y", "16l", 0.1711, 0.6711, 0.1442], ["Si", "4a", 0, 0, 0.25], ["Si", "8h", 0.375, 0.875, 0]], "relaxed_in": "r²SCAN", "starting_structure": "a calculated one from the Alexandria database"}, "values": {"filled_shells": {"Y 4d": {"electrons_per_atom": 2.1, "centre_eV": -1.86, "lower_mark_eV": -5.8, "upper_mark_eV": -0.2}, "Si 3p": {"electrons_per_atom": 3.1, "centre_eV": -2.42, "lower_mark_eV": -4.0, "upper_mark_eV": -1.3}}, "states_at_the_fermi_level_per_eV_per_atom": 0.93, "mean_states_per_eV_per_atom_in_ranges_from_the_fermi_level": {"−1.5 to 0 eV": 0.49, "−0.3 to 0 eV": 0.68, "0 to 0.3 eV": 1.03, "0 to 1.5 eV": 0.76}, "shares_at_the_fermi_level_percent": {"Y 4d": 85, "Si 3p": 7, "the rest": 9}, "states_at_the_fermi_level_per_eV_per_atom_of_its_element": {"Y 4d": 1.26, "Si 3p": 0.16}}, "ground_state": {"method": "r²SCAN", "program": "our DFT code", "energy_above_hull_meV_per_atom": 62, "magnetic_order": "ferromagnetic"}, "notes_on_the_results": {"notes": ["Within 1.5 eV of the Fermi level the density of states, per eV and atom and averaged over about 0.1 eV, is highest (1.22) at +0.40 eV. It stays above half of that from −0.18 to +0.88 eV. Within 1.5 eV of the Fermi level it is lowest (0.10) at −1.20 eV.", "The remaining notes are on the crystal's structure and ground state.", "The crystal lies 62 meV per atom above another structure of this formula, one from the Materials Project in space group P6_3/mcm.", "DFT often gives a metal weak moments that the real one lacks, so this one's may not be real."]}, "run_times": {"this_property": ["Our DFT code, r²SCAN single point with density of states (16 atoms, 6×6×6 k-mesh, 10×10×10 k-mesh for the density of states, spin-polarised): 89 s on 16 vCPUs (AMD EPYC)."]}}